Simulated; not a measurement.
{"title": "GaF leaving (*As)₂(*AsF)GaF, on bare GaAs(110) (after 1 F₂)", "sort": "desorption of a product", "process": "chemical etching, by neutral molecules or atoms in a vacuum, with no ions, light or solvent", "equation": "(*As)₂(*AsF)GaF → the surface without it + GaF(g)", "notation": "A star marks an atom that is bound to the rest of the solid, a dot a dangling bond, and (g) one molecule or atom in the gas.", "surface": "bare GaAs(110). The surface had already been through *Ga + *As + F₂(g) → *Ga–F + *As–F. Each earlier step gave the lowest such product that a search found, whatever its barrier.", "series": [{"series": "A surface atom desorbs with its end groups (the earlier steps: 1 × F₂ on one cation; what leaves with it: F)", "what_changes": "the surface and its site", "here": "bare GaAs(110); Ga"}, {"series": "A surface atom desorbs with its end groups (the surface: bare GaAs(110); the earlier steps: 1 × X₂ on one Ga; what leaves with it: X; the atom: Ga)", "what_changes": "the halogen X", "here": "F"}], "method": {"slab": "The slab was cut from the bulk crystal, with 5 atomic layers and a bare, relaxed back. The lowest 2 are held. For this record DFT relaxed all but the 24 held atoms of the slab's 62 (Ga₃₀As₃₀F₂), in a periodic cell of 11.98 by 11.30 Å at 90° (1.35 nm²) that is 25 Å high. The cell's sides and the held atoms' places were set beforehand, with our DFT code, another plane-wave PAW code.", "dft": "Plane-wave PAW DFT in VASP 6.6.1, with a cutoff of 500 eV, a 2×2 mesh of k-points shifted from Γ by 0.5 and 0.5 of a step, Gaussian smearing of 0.01 eV and a dipole correction. Each gas is one molecule in a box, at the same cutoff. The PAW datasets are VASP's As_GW, As_d, F_GW_new and Ga_d, whose projectors are applied in real space on slabs. Of an element's two, the one with the d shell as valence is for its atoms in the bonds that the search named, those that leave, those bound to N, O or F before the step, and a gas's. Structures were converged on r²SCAN+rVV10's own forces, to 0.045 eV/Å unless a doubt says otherwise, by our optimiser, in which a learned potential only chooses the next point. Each energy is then a single point from a fresh start, with its total moment held at a whole number. Where a closed shell on a slab had orbitals that polarise easily, or a narrow gap, a start with opposed moments was tried too, and a triplet if that won, if the gap was narrow or, in r²SCAN+rVV10, if one atom had filled and empty levels close together. A molecule with a small gap was tried at other total moments. Other methods began from r²SCAN+rVV10's moments, and on a slab kept an open shell's total. The lowest state is given, and that search can miss a lower one. The values in HSE06-D3(BJ), rev-vdW-DF2 and RPBE are such single points on r²SCAN+rVV10's structures, and not those methods' own minima or saddles. RPBE has no dispersion term, so can put a state that dispersion binds, as it does a large adsorbed molecule, far too high. Short launches in RPBE start each run, seed its spins, and print the charges of r²SCAN+rVV10's orbitals, which they then hold still. Their energies and forces, of which VASP can warn, aren't used. HSE06's exact exchange is on VASP's coarser grid (PRECFOCK = Fast), which by an estimate puts about 1% of such cases off by 0.02 to 0.05 eV, or over 10% of a small value.", "search": "Paths were searched with the potential PET-MAD (PET-MAD-S 1.6, learned from r²SCAN without spin), with D3(BJ) added. From 1 choice of reacting atoms it relaxed 95 poses with the bonds half made, tried to climb from 3 of them to saddles, and drove the bonds from 10 other starts, and found 10 paths, repeats included. 3 of the lowest paths were then tried in DFT. The record gives the lowest, preferring those without side reactions. Each saddle has a negative curvature in DFT, and was followed down on both sides. A lower path, or another reaction altogether, may exist. Beside those counts, a second search from 21 new starts, with another learned potential, offered DFT two further paths. The lowest product was also sought by a second search, from new starts.", "zero_point_terms": "They are harmonic, from the vibrations of 13 atoms at and around the reacting bonds, with all the others held. DFT's are from central differences of 0.03 Å, which soften the turning of an X–H, so that a free H₂'s or HF's reads up to about 200i cm⁻¹. "}, "known_errors": ["This sort of step hasn't been checked against measurements. Where 17 saddles from the same search were set against experiments, mostly for small molecules on silicon and metals, r²SCAN+rVV10's energy from the gas was off by 0.38 eV on average (70% of their mean size), and too low in 16. These checks, and any counts of repeated searches, are from calculations in our DFT code, another code. The quickest 26 of 28 steps that were searched afresh in both codes had the same sort of outcome, though in one a search found only a part of the path. Their r²SCAN+rVV10 barriers and other energies differed by a mean 0.018 eV (under 2%), and by at most 0.05 eV but for two reaction energies (0.13 and 0.28 eV), whose searches probably found different products. The other 2 weren't compared.", "In a random 44 steps with a whole barrier, a harder search from another seed moved that by a mean 0.04 eV (3%), and lowered no highest saddle by over 0.05 eV, but in two it found only a barrier 0.3 or 0.5 eV (5 or 48%) higher. Of eight with a partial or stray path, it lowered one by 1.05 eV (75% of those barriers' mean). Of 11 with no barrier, it gave a saddle in one. ", "Energies are electronic ones, extrapolated to no smearing, with no zero-point, thermal or entropy terms and no spin–orbit coupling. They hold for this slab and coverage, and the slab's size wasn't varied for this case.", "A surface that earlier steps prepared may not be in its lowest form. "], "doubts": ["Some of these results are doubtful; see the notes after them."], "reacting_bonds": {"mechanism_searched": "The reacting Ga atom and its F are drawn away from every atom that holds them. They may rest on others before they desorb.", "site_and_mechanism": "directly", "bonds_to_break": ["Ga49–As43", "Ga49–As55", "Ga49–As59"]}, "outcome": "One saddle was found on the path. The step's largest rise is from the surface before the step to the products apart. The group first moves to another site (Ga49–Ga53 and Ga49–As60 formed), so the saddles are those of that move, and not of its leaving.", "values": [{"quantity": "barrier, for a move to another site", "definition": "The energy of the saddle less that of the surface before the step.", "eV": {"r²SCAN+rVV10": 2.51, "HSE06-D3(BJ)": 2.71, "rev-vdW-DF2": 2.12, "RPBE": 2.05}, "agreement": "The slab's 3 methods with dispersion span 0.59 eV, or 24% of r²SCAN+rVV10's value.", "zero_point_term_to_add_eV": {"r²SCAN+rVV10": -0.05}}, {"quantity": "reverse barrier, for a move to another site", "definition": "The energy of the saddle less that of the path's end.", "eV": {"r²SCAN+rVV10": 0.96, "HSE06-D3(BJ)": 1.09, "rev-vdW-DF2": 1.03, "RPBE": 1.09}, "agreement": "The slab's 3 methods with dispersion span 0.13 eV, or 14% of r²SCAN+rVV10's value.", "zero_point_term_to_add_eV": {"r²SCAN+rVV10": -0.02}}, {"quantity": "largest rise", "definition": "Each method's own largest rise from one state to a later one, between the reactants and the products, among the states that it calculated. In r²SCAN+rVV10 it's from the surface before the step to the products apart.", "eV": {"r²SCAN+rVV10": 2.6, "HSE06-D3(BJ)": 2.71, "rev-vdW-DF2": 2.12, "RPBE": 2.05}, "agreement": "The slab's 3 methods with dispersion span 0.59 eV, or 23% of r²SCAN+rVV10's value.", "zero_point_term_to_add_eV": {"r²SCAN+rVV10": -0.06}}, {"quantity": "reaction energy", "definition": "The energy of the products apart less that of the surface before the step. It's negative where the step releases energy. The surface after is the lowest of 2 relaxed forms.", "eV": {"r²SCAN+rVV10": 2.6, "HSE06-D3(BJ)": 2.7, "rev-vdW-DF2": 1.87, "RPBE": 1.34}, "agreement": "The slab's 3 methods with dispersion agree on the sign, and span 0.83 eV, or 32% of r²SCAN+rVV10's value. RPBE, without dispersion, has the same sign as r²SCAN+rVV10.", "zero_point_term_to_add_eV": {"r²SCAN+rVV10": -0.06}}, {"quantity": "reaction energy before anything leaves, for a move to another site", "definition": "The energy of the path's end less that of the surface before the step.", "eV": {"r²SCAN+rVV10": 1.55, "HSE06-D3(BJ)": 1.61, "rev-vdW-DF2": 1.09, "RPBE": 0.96}, "agreement": "The slab's 3 methods with dispersion agree on the sign, and span 0.52 eV, or 34% of r²SCAN+rVV10's value. RPBE, without dispersion, has the same sign as r²SCAN+rVV10.", "zero_point_term_to_add_eV": {"r²SCAN+rVV10": -0.03}}, {"quantity": "desorption energy of what leaves", "definition": "The energy of the products apart less that of the path's end. It includes the surface's relaxation afterwards, and no barrier to it was searched for.", "eV": {"r²SCAN+rVV10": 1.05, "HSE06-D3(BJ)": 1.08, "rev-vdW-DF2": 0.77, "RPBE": 0.37}, "agreement": "The slab's 3 methods with dispersion agree on the sign, and span 0.31 eV, or 30% of r²SCAN+rVV10's value. RPBE, without dispersion, has the same sign as r²SCAN+rVV10.", "zero_point_term_to_add_eV": {"r²SCAN+rVV10": -0.03}}], "notes": ["A separate search over sites and conformers found no product of this equation alone that lies more than 0.05 eV below this path's.", "HSE06-D3(BJ)'s values, and any that build on them, are less sure for the saddle, where r²SCAN+rVV10's gap is under 0.3 eV, since exact exchange on so few k-points can open a false gap."], "states": {"about": "All of these are r²SCAN+rVV10's, unless a key names another method. An atom's number is its place in the cell, and a bonded neighbour is any atom within about 1.3 times the sum of the covalent radii, which at a saddle can be a mere contact. Energies count from the surface before the step, with any arriving gas far away. An imaginary wavenumber is from DFT's curvature along a direction that the optimiser's model gave, so its size is roughly a lower limit. An atom's moment is that within its Voronoi cell. A slab's gap and edges are those of the whole thin slab at its k-points, surface states and underside included, so they aren't the material's own. Those points omit Γ, so they can overstate even the slab's gap, and serve only to compare states. Where a molecule has no bound empty level, its LUMO is a state of its box. The dipole is the whole cell's, and is positive where its positive end is on top. Bader's charges are from VASP's smooth valence density, in basins that critic2 found, and in tests lay up to 0.23 e from those of our DFT code (about 6% of Si's, and 10% of H's). ", "in_order": [{"state": "the surface before the step", "is": "a minimum", "energy_eV": 0.0, "lengths_Å": {"Ga49–As43": 2.45, "Ga49–As55": 2.56, "Ga49–As59": 2.42}, "bonded_neighbours_Å": {"As43": "Ga28 2.43, Ga39 2.45, Ga49 2.45, Ga37 2.46", "Ga49": "F61 1.78, As59 2.42, As43 2.45, As55 2.56", "As55": "F62 1.78, Ga51 2.45, Ga40 2.47, Ga49 2.56", "As59": "Ga53 2.40, Ga49 2.42, Ga38 2.45"}, "bader_charges_e": {"As43": -0.72, "Ga49": 1.07, "As55": 0.15, "As59": -0.57}, "gap_eV": {"r²SCAN+rVV10": 1.71, "HSE06-D3(BJ)": 2.06}, "band_edges_from_the_vacuum_eV": {"r²SCAN+rVV10": {"highest_filled": -5.97, "lowest_empty": -4.26}, "HSE06-D3(BJ)": {"highest_filled": -6.15, "lowest_empty": -4.09}}, "dipole_e_Å": -0.33}, {"state": "the path's start", "is": "a minimum", "energy_eV": 0.0, "lengths_Å": {"Ga49–As43": 2.45, "Ga49–As55": 2.56, "Ga49–As59": 2.42}}, {"state": "the saddle", "is": "a saddle", "energy_eV": 2.51, "lengths_Å": {"Ga49–As43": 3.43, "Ga49–As55": 5.33, "Ga49–As59": 2.97}, "bonded_neighbours_Å": {"As43": "Ga28 2.44, Ga37 2.45, Ga39 2.49", "Ga49": "F61 1.77, As60 2.62, As59 2.97", "As55": "F62 1.81, Ga51 2.43, Ga40 2.47", "As59": "Ga53 2.44, Ga38 2.48, Ga49 2.97"}, "bader_charges_e": {"As43": -0.61, "Ga49": 0.89, "As55": 0.3, "As59": -0.4}, "moments_muB": {"cell": 2.0, "As59": 0.76, "Ga49": 0.25, "As60": 0.13}, "gap_eV": {"r²SCAN+rVV10": 0.13, "HSE06-D3(BJ)": 0.39}, "dipole_e_Å": -0.24, "other_bonds_since_the_reactants": "Ga49–As60 formed"}, {"state": "the path's end", "is": "a minimum", "energy_eV": 1.55, "lengths_Å": {"Ga49–As43": 4.7, "Ga49–As55": 7.05, "Ga49–As59": 3.93}, "bonded_neighbours_Å": {"As43": "Ga28 2.44, Ga37 2.46, Ga39 2.60, As59 2.60", "Ga49": "F61 1.77, Ga53 2.55, As60 2.72", "As55": "F62 1.81, Ga51 2.44, Ga40 2.48", "As59": "Ga53 2.53, Ga38 2.54, As43 2.60"}, "bader_charges_e": {"As43": -0.54, "Ga49": 0.83, "As55": 0.27, "As59": -0.3}, "gap_eV": {"r²SCAN+rVV10": 1.42, "HSE06-D3(BJ)": 1.82}, "dipole_e_Å": -0.36, "other_bonds_since_the_reactants": "As43–As59, Ga49–Ga53 and Ga49–As60 formed"}, {"state": "the surface after the step", "is": "a minimum", "bonded_neighbours_Å": {"As43": "Ga28 2.44, Ga37 2.47, Ga39 2.63, As59 2.61", "As55": "F62 1.81, Ga51 2.43, Ga40 2.48", "As59": "Ga53 2.45, Ga38 2.56, As43 2.61"}, "bader_charges_e": {"As43": -0.53, "As55": 0.26, "As59": -0.29}, "gap_eV": {"r²SCAN+rVV10": 1.37, "HSE06-D3(BJ)": 1.77}, "band_edges_from_the_vacuum_eV": {"r²SCAN+rVV10": {"highest_filled": -5.65, "lowest_empty": -4.28}, "HSE06-D3(BJ)": {"highest_filled": -5.81, "lowest_empty": -4.04}}, "dipole_e_Å": -0.07, "other_bonds_since_the_reactants": "As43–As59 formed"}, {"state": "the leaving gas", "is": "a molecule of GaF", "bonded_neighbours_Å": {"Ga49": "F61 1.79"}, "bader_charges_e": {"Ga49": 0.75}, "homo_lumo_gap_eV": {"r²SCAN+rVV10": 5.22, "HSE06-D3(BJ)": 5.77}}]}, "structures": {"about": "Positions in Å of the reacting groups and the atoms that hold them, with the vacuum along +z. The minima and saddles are r²SCAN+rVV10's. The slab is periodic in its plane, so two bonded atoms may be printed a cell apart.", "the path's start": "Ga28 3.97 11.29 10.24; Ga37 2.02 8.44 12.31; Ga38 2.00 14.04 12.34; Ga39 5.95 8.44 12.33; Ga40 5.98 14.14 12.17; As43 3.99 9.91 12.24; Ga49 3.73 11.31 14.23; Ga51 8.17 11.62 13.80; Ga53 0.01 11.70 13.85; As55 5.95 12.59 14.08; As59 1.95 12.93 14.53; As60 1.99 7.26 14.48; F61 3.94 10.20 15.61; F62 6.13 13.79 15.38", "the saddle": "Ga28 3.98 11.24 10.30; Ga37 2.06 8.53 12.09; Ga38 2.07 13.99 12.28; Ga39 5.87 8.56 12.36; Ga40 6.05 14.03 12.28; As43 3.91 10.10 12.46; Ga49 1.82 9.69 15.15; Ga51 8.18 11.73 13.82; Ga53 0.13 11.51 13.88; As55 6.09 12.80 14.43; As59 2.35 12.46 14.20; As60 1.99 7.23 14.25; F61 3.14 9.79 16.34; F62 6.85 14.23 15.25", "the path's end": "Ga28 3.97 11.30 10.23; Ga37 1.94 8.45 12.14; Ga38 2.19 13.81 12.34; Ga39 5.87 8.65 12.45; Ga40 6.11 14.08 12.32; As43 3.73 10.13 12.35; Ga49 0.42 9.13 15.54; Ga51 8.37 11.76 13.86; Ga53 0.28 11.17 14.03; As55 6.30 12.88 14.48; As59 2.70 11.91 13.94; As60 1.93 7.23 14.31; F61 0.39 8.46 17.18; F62 7.07 14.33 15.25"}, "notes_on_the_results": {"doubts": ["The total spin changes between the path's start and the saddle. The crossing between the spin states wasn't calculated, and may lie higher or slow the step.", "The total spin changes between the saddle and the path's end. The crossing between the spin states wasn't calculated, and may lie higher or slow the step.", "The single point of the saddle has a force of 0.16 eV/Å, where the run that made its structure had 0.03."]}, "run_times": ["search for the lowest product with the learned potential PET-MAD and D3(BJ), 2 runs (62 atoms): 95 to 125 s each on 16 vCPUs (AMD EPYC).", "r²SCAN+rVV10 relaxation in VASP, with the learned potential PET-MAD choosing the steps, 7 runs (60 to 62 atoms): 416 to 1,675 s each on 32 vCPUs (AMD EPYC, Intel Xeon).", "r²SCAN+rVV10 single point in VASP, after a rough start in RPBE, 11 runs (60 to 62 atoms): 377 to 3,738 s each on 32 vCPUs (AMD EPYC, Intel Xeon).", "r²SCAN+rVV10 relaxation of a molecule in VASP, with the learned potential PET-MAD choosing the steps, 2 runs (2 atoms): 100 to 123 s each on 8 vCPUs (AMD EPYC, Intel Xeon).", "r²SCAN+rVV10 single point of a molecule in VASP, after a rough start in RPBE, 2 runs (2 atoms): 95 to 112 s each on 8 vCPUs (AMD EPYC, Intel Xeon).", "relaxations with the learned potential PET-MAD and D3(BJ) (62 atoms): 70 s on 8 vCPUs (AMD EPYC).", "search for the step's paths with the learned potential PET-MAD and D3(BJ) (62 atoms): 484 s on 16 vCPUs (AMD EPYC).", "starts for a second search with the learned potential PET-MAD and D3(BJ) (62 atoms): 93 s on 8 vCPUs (AMD EPYC).", "searches for saddles and their ends with a learned potential, and not DFT (62 atoms): 14 s on one shared H100.", "single points on a second search's paths with the learned potential PET-MAD and D3(BJ) (62 atoms): 27 s on 4 vCPUs (AMD EPYC).", "r²SCAN+rVV10 search for saddles and their ends in VASP, with the learned potential PET-MAD choosing the steps (62 atoms): 34,000 s on 32 vCPUs (Intel Xeon).", "first guesses at the step's saddles with the learned potential PET-MAD and D3(BJ) (62 atoms): 93 s on 16 vCPUs (AMD EPYC).", "relaxations with a learned potential, and not DFT (60 atoms): 9 s on one shared H100.", "checks of the proposed structures with the learned potential PET-MAD and D3(BJ) (62 atoms): 30 s on 8 vCPUs (AMD EPYC).", "rev-vdW-DF2 single point of a molecule in VASP, after a rough start in RPBE (2 atoms): 79 s on 8 vCPUs (Intel Xeon).", "RPBE single point of a molecule in VASP, after a rough start in RPBE (2 atoms): 31 s on 8 vCPUs (Intel Xeon).", "HSE06-D3(BJ) single point of a molecule in VASP, after a rough start in RPBE (2 atoms): 48 s on 8 vCPUs (Intel Xeon).", "rev-vdW-DF2 single point in VASP, after a rough start in RPBE, 4 runs (60 to 62 atoms): 682 to 1,479 s each on 32 vCPUs (AMD EPYC, Intel Xeon).", "RPBE single point in VASP, after a rough start in RPBE, 4 runs (60 to 62 atoms): 434 to 764 s each on 32 vCPUs (AMD EPYC, Intel Xeon).", "HSE06-D3(BJ) single point in VASP, after a rough start in RPBE, 4 runs (60 to 62 atoms): 2,528 to 12,992 s each on 32 vCPUs (AMD EPYC).", "r²SCAN+rVV10 force constants by finite differences in VASP, 4 runs (60 to 62 atoms): 11,897 to 29,681 s each on 32 vCPUs (AMD EPYC, Intel Xeon).", "r²SCAN+rVV10 force constants by finite differences in VASP (2 atoms): 567 s on 8 vCPUs (Intel Xeon)."]}